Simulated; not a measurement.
{"formula": "Sr8Bi5I", "space_group": "I-4", "property": "Bader charges", "method": {"name": "r²SCAN+rVV10, with Bader's analysis of the density", "program": "our DFT code", "known_error": "In our tests on over 100 crystals, our DFT code's and VASP's mean charges of an element differed by 0.01 e in the median, and by about 0.3 e at most, in perchlorates, where our DFT code's match a calculation with all the electrons."}, "notes": ["A Bader charge is not an oxidation state: in a salt it's usually smaller, and in an alloy it also counts how the atoms share the space.", "Our own script averages the atoms' charges, and gives any maximum of the density on a bond between two like atoms of a non-metal or metalloid to those atoms.", "The values leave out spin–orbit coupling.", "The remaining notes are on the crystal's structure and ground state.", "The ground state's two gaps alone don't show whether spin–orbit coupling has inverted the bands.", "Without spin–orbit coupling, the gap in r²SCAN+rVV10 of a compound of Pb, Bi or Po can be far wider than the real one, as it is in PbTe and Bi₂Te₃.", "With spin–orbit coupling a gap in r²SCAN+rVV10 is usually too narrow, unless the bands are inverted, so it needn't be nearer the real one than the gap without."], "structure": {"cell": {"a": 10.13, "c": 10.132}, "sites": [["Sr", "8g", 0.0738, 0.1678, 0.3017], ["Sr", "8g", 0.0748, 0.3151, 0.9326], ["Bi", "2a", 0, 0, 0], ["Bi", "8g", 0.1318, 0.2492, 0.6175], ["I", "2c", 0, 0.5, 0.25]], "relaxed_in": "r²SCAN+rVV10", "starting_structure": "a calculated one from the Alexandria database"}, "values": {"mean_charges_e": {"Sr": 1.37, "Bi": -2.0, "I": -0.94}, "mean_basin_volumes_Å3": {"Sr": 22.3, "Bi": 58.1, "I": 51.2}}, "ground_state": {"method": "r²SCAN+rVV10", "program": "our DFT code", "energy_above_hull_meV_per_atom": 0, "magnetic_order": "none"}, "run_times": {"this_property": ["Our DFT code, r²SCAN+rVV10 single point with Bader charges (14 atoms, 72 k-points): 43 s on 4 vCPUs (Intel Xeon)."]}}